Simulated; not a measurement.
{"formula": "Fr2AgScCl6", "space_group": "Fm-3m", "property": "band gap", "method": {"name": "HSE06, without phonons or spin–orbit coupling, but for the values that name the coupling", "program": "dft"}, "notes": ["The change that spin–orbit coupling makes to the gap is from HSE06 made self-consistent with it.", "The remaining notes are on the crystal's structure and ground state.", "Nearly all the compounds of Fr from which the hull is built are copies of like elements' compounds, so a missing competing phase is likelier than usual."], "structure": {"cell": {"a": 10.437}, "sites": [["Fr", "8c", 0.25, 0.25, 0.25], ["Ag", "4a", 0, 0, 0], ["Sc", "4b", 0.5, 0.5, 0.5], ["Cl", "24e", 0.2611, 0, 0]], "relaxed_in": "r²SCAN+rVV10", "starting_structure": "a guess, made by putting other elements into another crystal's structure, with its cell estimated from like compounds, by learned potentials and a fit to DFT's volumes"}, "values": {"band_gap_eV": 4.92, "gap_type": "indirect", "valence_top_at": "L", "conduction_bottom_at": "X", "least_direct_gap_eV": 4.95, "least_direct_gap_at": "L", "band_gap_with_spin_orbit_eV": 4.88, "least_direct_gap_with_spin_orbit_eV": 4.92}, "ground_state": {"method": "r²SCAN+rVV10", "program": "dft", "energy_above_hull_meV_per_atom": 0, "band_gap_eV": 3.62, "band_gap_with_spin_orbit_eV": 3.59, "magnetic_order": "none"}, "notes_on_the_results": {"on_the_method": {"known_error": "In our tests on ten ionic halides to which it gave 4 to 6 eV, HSE06 was 1.1 to 2.6 eV narrower than the measured band gap."}}, "run_times": {"this_property": ["HSE06 single point with band energies, 2 runs (10 atoms, 16 k-points): 9 s (bands at 2 k-points) and 11 s (bands at 1 k-point) on 16 vCPUs (Intel Xeon).", "HSE06+SOC single point with band energies (10 atoms, 16 k-points, bands at 1 k-point): 2.0 min on 32 vCPUs (Intel Xeon).", "Together these used 70 vCPU-minutes."]}}